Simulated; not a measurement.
{"series": "Permittivity and gap: Ruddlesden–Popper Srₙ₊₁HfₙO₃ₙ₊₁, as a (001) film at +2% biaxial strain", "what_changes": "n", "about": "These values are gathered from the members' own records, and the series may have further members that aren't given here. A pair of members is compared in the methods that have both. The methods disagree on it if two put it in opposite orders, each by more than any stated margin, and it's otherwise too close to tell if one is within that margin. Signs are counted likewise. A percentage is null where the mean size is within the margin. Agreement between methods doesn't show that they're right.", "quantities": [{"quantity": "1000 over the static permittivity normal to the film", "methods_and_checks": ["DFT in VASP at 0 K, in small ordered cells, from structures that the learned potential PET-MAD proposed. Each functional has its own relaxations. A ferroelectric cell's permittivity is that of one frozen domain. So a dopant or strain that makes it more polar can lower it here, and yet raise it at room temperature, by bringing the Curie point nearer. No such permittivity has a check against measurements. Of the checks against measurements that bear on such cells, r²SCAN+rVV10 passed 2 and missed 1, as the members' records say."], "members": [{"member": "1", "r²SCAN+rVV10": 78.1, "PBEsol": 74.5, "LDA": 77.8}, {"member": "2", "note": "By formal charges, its ions' shifts give a polarisation in µC/cm² of 5.3 in r²SCAN+rVV10, 7.3 in PBEsol and 7.8 in the LDA. Its own record lists a doubt.", "r²SCAN+rVV10": 62.8, "PBEsol": 59.8, "LDA": 62.8}, {"member": "3", "note": "Its own record lists a doubt.", "r²SCAN+rVV10": 55.8, "PBEsol": 53.1, "LDA": 56.2}, {"member": "∞, the perovskite", "r²SCAN+rVV10": 38.8, "PBEsol": 35.4, "LDA": 38.2}], "agreement": {"margin": 0.7, "all methods": {"on_each_member's_sign": {"agree": 4, "disagree": 0}, "on_each_pair's_order": {"agree": 6, "disagree": 0}}, "PBEsol against r²SCAN+rVV10": {"on_each_member's_sign": {"agree": 4, "disagree": 0}, "on_each_pair's_order": {"agree": 6, "disagree": 0}, "mean_difference": -3.17, "mean_absolute_difference_as_percent_of_the_mean_size": 5.4, "mean_absolute_difference_in_changes_between_members_as_percent_of_their_mean_size": 2.5}, "LDA against r²SCAN+rVV10": {"on_each_member's_sign": {"agree": 4, "disagree": 0}, "on_each_pair's_order": {"agree": 6, "disagree": 0}, "mean_difference": -0.125, "mean_absolute_difference_as_percent_of_the_mean_size": 0.6, "mean_absolute_difference_in_changes_between_members_as_percent_of_their_mean_size": 2.6}}}, {"quantity": "1000 over the mean static permittivity", "methods_and_checks": ["DFT in VASP at 0 K, in small ordered cells, from structures that the learned potential PET-MAD proposed. Each functional has its own relaxations. A ferroelectric cell's permittivity is that of one frozen domain. So a dopant or strain that makes it more polar can lower it here, and yet raise it at room temperature, by bringing the Curie point nearer. No such permittivity has a check against measurements. Of the checks against measurements that bear on such cells, r²SCAN+rVV10 passed 2 and missed 1, as the members' records say."], "members": [{"member": "1", "r²SCAN+rVV10": 48.3, "PBEsol": 44.5, "LDA": 48.1}, {"member": "2", "note": "By formal charges, its ions' shifts give a polarisation in µC/cm² of 5.3 in r²SCAN+rVV10, 7.3 in PBEsol and 7.8 in the LDA. Its own record lists a doubt.", "r²SCAN+rVV10": 32.1, "PBEsol": 31.8, "LDA": 35.9}, {"member": "3", "note": "Its own record lists a doubt.", "r²SCAN+rVV10": 26.7, "PBEsol": 28.8, "LDA": 32.8}, {"member": "∞, the perovskite", "r²SCAN+rVV10": 29.2, "PBEsol": 26.6, "LDA": 29.9}], "agreement": {"margin": 0.5, "all methods": {"on_each_member's_sign": {"agree": 4, "disagree": 0}, "on_each_pair's_order": {"agree": 5, "disagree": 1}}, "PBEsol against r²SCAN+rVV10": {"on_each_member's_sign": {"agree": 4, "disagree": 0}, "on_each_pair's_order": {"agree": 5, "disagree": 1}, "mean_difference": -1.15, "mean_absolute_difference_as_percent_of_the_mean_size": 6.5, "mean_absolute_difference_in_changes_between_members_as_percent_of_their_mean_size": 29.5}, "LDA against r²SCAN+rVV10": {"on_each_member's_sign": {"agree": 4, "disagree": 0}, "on_each_pair's_order": {"agree": 5, "disagree": 1}, "mean_difference": 2.6, "mean_absolute_difference_as_percent_of_the_mean_size": 7.9, "mean_absolute_difference_in_changes_between_members_as_percent_of_their_mean_size": 32.5}}}, {"quantity": "the permittivity between fields of ±1 MV/cm normal to the film", "methods_and_checks": ["DFT in VASP at 0 K, in small ordered cells, from structures that the learned potential PET-MAD proposed. Each functional has its own relaxations. For such cells it has no check against measurements."], "members": [{"member": "1", "r²SCAN+rVV10": 12.9, "PBEsol": 13.4, "LDA": 12.8}, {"member": "2", "note": "Its own record lists a doubt.", "r²SCAN+rVV10": 15.9, "PBEsol": 16.7, "LDA": 15.9}, {"member": "3", "note": "Its own record lists a doubt.", "r²SCAN+rVV10": 17.9, "PBEsol": 18.9, "LDA": 17.9}, {"member": "∞, the perovskite", "r²SCAN+rVV10": 25.8, "PBEsol": 28.3, "LDA": 26.2}], "agreement": {"margin": 0.8, "all methods": {"on_each_member's_sign": {"agree": 4, "disagree": 0}, "on_each_pair's_order": {"agree": 6, "disagree": 0}}, "PBEsol against r²SCAN+rVV10": {"on_each_member's_sign": {"agree": 4, "disagree": 0}, "on_each_pair's_order": {"agree": 6, "disagree": 0}, "mean_difference": 1.2, "mean_absolute_difference_as_percent_of_the_mean_size": 6.6, "mean_absolute_difference_in_changes_between_members_as_percent_of_their_mean_size": 15.2}, "LDA against r²SCAN+rVV10": {"on_each_member's_sign": {"agree": 4, "disagree": 0}, "on_each_pair's_order": {"agree": 6, "disagree": 0}, "mean_difference": 0.075, "mean_absolute_difference_as_percent_of_the_mean_size": 0.7, "mean_absolute_difference_in_changes_between_members_as_percent_of_their_mean_size": 3.7}}}, {"quantity": "the gap, in eV", "methods_and_checks": ["DFT in VASP at 0 K, in small ordered cells, from structures that the learned potential PET-MAD proposed. Each functional has its own relaxations, but for the hybrids and any G₀W₀, which are on the r²SCAN+rVV10 structures. Of the checks against measurements that bear on such cells, HSE06 passed 1 and missed none, as the members' records say."], "members": [{"member": "1", "r²SCAN+rVV10": 4.16, "PBEsol": 3.53, "LDA": 3.46, "HSE06": 5.23, "dielectric-dependent hybrid": 5.94}, {"member": "2", "note": "Its own record lists a doubt.", "r²SCAN+rVV10": 4.47, "PBEsol": 3.92, "LDA": 3.89, "HSE06": 5.54, "dielectric-dependent hybrid": 6.18}, {"member": "3", "note": "Its own record lists a doubt.", "r²SCAN+rVV10": 4.48, "PBEsol": 3.92, "LDA": 3.91, "HSE06": 5.55, "dielectric-dependent hybrid": 6.15}, {"member": "∞, the perovskite", "r²SCAN+rVV10": 4.61, "PBEsol": 4.03, "LDA": 4.0, "HSE06": 5.69, "dielectric-dependent hybrid": 6.21}], "agreement": {"margin": 0.02, "all methods": {"on_each_member's_sign": {"agree": 4, "disagree": 0}, "on_each_pair's_order": {"agree": 5, "disagree": 0, "too_close_to_tell": 1}}, "PBEsol against r²SCAN+rVV10": {"on_each_member's_sign": {"agree": 4, "disagree": 0}, "on_each_pair's_order": {"agree": 5, "disagree": 0, "too_close_to_tell": 1}, "mean_difference": -0.58, "mean_absolute_difference_as_percent_of_the_mean_size": 13.1, "mean_absolute_difference_in_changes_between_members_as_percent_of_their_mean_size": 19.1}, "LDA against r²SCAN+rVV10": {"on_each_member's_sign": {"agree": 4, "disagree": 0}, "on_each_pair's_order": {"agree": 5, "disagree": 0, "too_close_to_tell": 1}, "mean_difference": -0.615, "mean_absolute_difference_as_percent_of_the_mean_size": 13.9, "mean_absolute_difference_in_changes_between_members_as_percent_of_their_mean_size": 30.9}, "HSE06 against r²SCAN+rVV10": {"on_each_member's_sign": {"agree": 4, "disagree": 0}, "on_each_pair's_order": {"agree": 5, "disagree": 0, "too_close_to_tell": 1}, "mean_difference": 1.07, "mean_absolute_difference_as_percent_of_the_mean_size": 24.2, "mean_absolute_difference_in_changes_between_members_as_percent_of_their_mean_size": 2.2}, "dielectric-dependent hybrid against r²SCAN+rVV10": {"on_each_member's_sign": {"agree": 4, "disagree": 0}, "on_each_pair's_order": {"agree": 5, "disagree": 0, "too_close_to_tell": 1}, "mean_difference": 1.69, "mean_absolute_difference_as_percent_of_the_mean_size": 38.1, "mean_absolute_difference_in_changes_between_members_as_percent_of_their_mean_size": 42.6}}}]}